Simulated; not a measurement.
{"formula": "Cu2Ti3Sb(PO4)6", "space_group": "R3", "property": "electric field gradients and quadrupole couplings", "method": {"name": "r²SCAN+U (U = 3 eV on Cu and 1.4 eV on Ti)", "program": "dft", "known_error": "In our tests on 74 crystals, none a known magnet or with a U, 83 quadrupole couplings lay typically 10% from the measured ones, but small ones can be far off, and in four salts with nearly degenerate d orbitals Fe's Mössbauer splittings were mostly 1.6 to 3 times too large."}, "notes": ["The gradients are for atoms at rest. Vzz is the tensor's principal value of largest size. A coupling is the size of eQVzz/h, for the isotope's tabulated quadrupole moment Q (Stone, IAEA, INDC(NDS)-0833, 2021). A site's number counts its element's sites in the structure's order.", "Spin–orbit coupling is left out, which can move the gradients at and beside Sb. In our tests it moved some heavy elements' by next to nothing, and Bi's in Bi₂Se₃ by over half.", "The gradients are those of the magnetic state, whose order, uneven filling of the orbitals or slight distortion can give a site a gradient or an asymmetry that the structure's symmetry forbids. Where it makes a site's atoms differ, the largest is given. An NQR line leaves out the hyperfine field of that order, which would split it.", "The remaining notes are on the crystal's structure and ground state.", "r²SCAN+U can choose the wrong magnetic order, or give one to a crystal that really has none.", "A U can give moments to a compound with one d electron that really has none, as it does the metal SrVO₃, and VO₂, whose ions really pair."], "caution": "Some of these results are doubtful; see the notes after them.", "structure": {"cell": {"a": 8.604, "c": 21.22}, "sites": [["Cu", "3a", 0, 0, 0.0007], ["Cu", "3a", 0, 0, 0.4932], ["Ti", "3a", 0, 0, 0.1354], ["Ti", "3a", 0, 0, 0.3496], ["Ti", "3a", 0, 0, 0.6357], ["Sb", "3a", 0, 0, 0.8518], ["P", "9b", 0.0002, 0.7088, 0.2425], ["P", "9b", 0.0463, 0.3736, 0.4094], ["O", "9b", -0.0068, 0.8082, 0.3012], ["O", "9b", 0.0102, 0.805, 0.1823], ["O", "9b", -0.0109, 0.1773, 0.6858], ["O", "9b", 0.0199, 0.1841, 0.4102], ["O", "9b", 0.0332, 0.8445, 0.9126], ["O", "9b", 0.1533, 0.461, 0.4713], ["O", "9b", 0.1673, 0.4654, 0.7415], ["O", "9b", 0.1574, 0.6723, 0.2446]], "relaxed_in": "r²SCAN+U (U = 3 eV on Cu and 1.4 eV on Ti)", "starting_structure": "a calculated one from the Materials Project"}, "values": {"sites": {"Cu1": {"Vzz_1e21_V_per_m2": -0.89, "asymmetry": 0.0, "Vzz_axis": "along c", "isotope": "63Cu", "quadrupole_coupling_size_MHz": 4.74, "highest_NQR_line_MHz": 2.37}, "Cu2": {"Vzz_1e21_V_per_m2": -0.72, "asymmetry": 0.0, "Vzz_axis": "along c", "isotope": "63Cu", "quadrupole_coupling_size_MHz": 3.84, "highest_NQR_line_MHz": 1.92}, "Ti1": {"Vzz_1e21_V_per_m2": -8.37, "asymmetry": 0.0, "isotope": "49Ti", "quadrupole_coupling_size_MHz": 50.0, "highest_NQR_line_MHz": 10.7}, "Ti2": {"Vzz_1e21_V_per_m2": -0.71, "asymmetry": 0.0, "isotope": "49Ti", "quadrupole_coupling_size_MHz": 4.22, "highest_NQR_line_MHz": 0.904}, "Ti3": {"Vzz_1e21_V_per_m2": -0.022, "asymmetry": 0.0, "isotope": "49Ti", "quadrupole_coupling_size_MHz": 0.13, "highest_NQR_line_MHz": 0.028}, "Sb": {"Vzz_1e21_V_per_m2": 0.32, "asymmetry": 0.0, "isotope": "121Sb", "quadrupole_coupling_size_MHz": 4.2, "highest_NQR_line_MHz": 1.26}, "P1": {"Vzz_1e21_V_per_m2": 2.44, "asymmetry": 0.85}, "P2": {"Vzz_1e21_V_per_m2": 3.12, "asymmetry": 0.53}, "O1": {"Vzz_1e21_V_per_m2": 9.89, "asymmetry": 0.06, "isotope": "17O", "quadrupole_coupling_size_MHz": 6.12, "highest_NQR_line_MHz": 1.84}, "O2": {"Vzz_1e21_V_per_m2": 9.15, "asymmetry": 0.02, "isotope": "17O", "quadrupole_coupling_size_MHz": 5.66, "highest_NQR_line_MHz": 1.7}, "O3": {"Vzz_1e21_V_per_m2": 9.82, "asymmetry": 0.1, "isotope": "17O", "quadrupole_coupling_size_MHz": 6.08, "highest_NQR_line_MHz": 1.82}, "O4": {"Vzz_1e21_V_per_m2": 9.35, "asymmetry": 0.52, "isotope": "17O", "quadrupole_coupling_size_MHz": 5.79, "highest_NQR_line_MHz": 1.66}, "O5": {"Vzz_1e21_V_per_m2": 12.3, "asymmetry": 0.68, "isotope": "17O", "quadrupole_coupling_size_MHz": 7.6, "highest_NQR_line_MHz": 2.12}, "O6": {"Vzz_1e21_V_per_m2": 14.4, "asymmetry": 0.22, "isotope": "17O", "quadrupole_coupling_size_MHz": 8.9, "highest_NQR_line_MHz": 2.64}, "O7": {"Vzz_1e21_V_per_m2": 9.44, "asymmetry": 0.39, "isotope": "17O", "quadrupole_coupling_size_MHz": 5.84, "highest_NQR_line_MHz": 1.71}, "O8": {"Vzz_1e21_V_per_m2": 9.46, "asymmetry": 0.38, "isotope": "17O", "quadrupole_coupling_size_MHz": 5.86, "highest_NQR_line_MHz": 1.71}}}, "ground_state": {"method": "r²SCAN+U", "program": "dft", "energy_above_hull_meV_per_atom": 43, "magnetic_order": "ferromagnetic", "kind_of_order_is_decided_in_this_method": false}, "notes_on_the_results": {"notes": ["By Löwdin's projections, Cu1's d orbitals hold 9.95 electrons, and dxy + dx²−y² − (dxz + dyz)/2 − dz² is +0.03, with z along the axis of Vzz; Cu2's d orbitals hold 9.93 electrons, and dxy + dx²−y² − (dxz + dyz)/2 − dz² is +0.05, with z along the axis of Vzz. These counts move charge from anions to cations, so they compare only between sites with like neighbours, and to about 0.03 electron. A positive imbalance makes Vzz more positive, but uneven p orbitals, which aren't counted, often outweigh it.", "Where the asymmetry is near 1, Vzz's sign and axis say little.", "The remaining notes are on the crystal's structure and ground state.", "The magnetic order is undecided, since the lowest states are too close to rank with confidence. The spins lie 8.6 Å or more apart and hardly couple, so they would be paramagnetic at all but the lowest temperatures.", "The electrons with a U may settle in several states, and this is the lowest that a search found in this cell."]}, "run_times": {"this_property": ["r²SCAN+U single point with electric field gradients (36 atoms, 98 k-points, spin-polarised): 72 s on 16 vCPUs (AMD EPYC).", "r²SCAN+U single point (36 atoms, 98 k-points, spin-polarised): 59 s on 16 vCPUs (AMD EPYC).", "Together these used 35 vCPU-minutes."]}}